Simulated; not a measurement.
{"property": "migration barrier, by several methods", "host": "HfO2", "host_structure": "monoclinic", "defect": "interstitial Be", "charge": 2, "unpaired_electrons": 0, "definition": "The highest point of the lowest path that was found on which the guest can travel without end in at least one direction, counted from the defect's lowest form (a form is a relaxed local minimum), at a fixed charge and spin. As for diffusion in equilibrium, the path needn't pass through that form, though a guest that starts there has to get out of it first. The guest may take a host atom's site while that atom stays beside it (within 3.3 Å for the lowest form, unless the path has a lower one, and about 4.7 Å on the way, or 0.3 Å more in the larger cell). It leaves out the energy to form the defect, and any trapping at others. That path is r²SCAN's, for travel along [0 0 1]. Only this charge was tried. It needn't be the stable one at a given Fermi level.", "in_every_method": "The structures are r²SCAN's, in fixed supercells on the host's r²SCAN lattice, and the other methods' values are at those. A method shares the doubts of those that it builds on. There is no zero-point, thermal or spin–orbit term, and the two functionals have no added dispersion term. The values are for supercells with no spin polarisation, and a state with opposite moments on two parts of the defect can be lower. A charged cell has a uniform background, and no correction, which would nearly cancel in a barrier.", "check_against_measurements": "The only measured barriers of interstitials in oxides were of H, Li and He in TiO₂, SnO₂ and In₂O₃. The methods agreed far better with each other than with those. The search can miss a lower form or path, which no later method would mend, and a measured barrier can include trapping or be along a harder direction.", "methods": [{"method": "r²SCAN", "program": "dft", "how": "Plane-wave PAW DFT, on the host's r²SCAN lattice, with the supercell fixed and all atoms free. Forms were relaxed from many starts and joined by climbing-image elastic bands, in r²SCAN at 420 eV, in 96 sites with one mean-value k-point. The search then went on from its low forms and hops in 240 sites with the Γ point. In all it took 98 relaxations and 68 bands in r²SCAN. r²SCAN's barrier is from single points on the deciding structures, at 520 eV with one mean-value k-point. Those runs were made earlier, and aren't among the times below.", "known_error": "It missed 5 measured barriers in oxides by 0.42 eV on average (at worst 1.16 too low).", "barrier_eV": 0.59}, {"method": "HSE06", "program": "dft", "how": "r²SCAN's value, plus the change from r²SCAN to HSE06 in self-consistent single points, in 96 sites at 520 eV with one mean-value k-point.", "known_error": "It missed 5 measured barriers in oxides by 0.44 eV on average (at worst 1.17 too low).", "barrier_eV": 0.6}, {"method": "RPA+ on r²SCAN's orbitals", "program": "dft", "how": "r²SCAN's value, plus the change from r²SCAN to exact exchange with random-phase correlation and a local short-range correction, evaluated once on r²SCAN's orbitals. That is for the whole cell of 96 sites at 500 eV, without the cores' correlation, at the one k-point (½, ½, 0).", "known_error": "It missed 5 measured barriers in oxides by 0.47 eV on average (at worst 1.16 too low). Another k-point moved its change by up to 0.24 eV in a test with a small gap, and by 0.03 or less in four others.", "barrier_eV": 0.64, "each_run_with_its_scf": ["57.7 minutes on 60 vCPUs, with 38 GiB", "67.7 minutes on 60 vCPUs, with 38 GiB"]}, {"method": "RPA+ on HSE06's orbitals", "program": "dft", "how": "HSE06's value, plus the change from HSE06 to exact exchange with random-phase correlation and a local short-range correction, evaluated once on HSE06's orbitals. That is for the whole cell of 96 sites at 500 eV, without the cores' correlation, at the one k-point (½, ½, 0).", "known_error": "It missed 5 measured barriers in oxides by 0.47 eV on average (at worst 1.16 too low). Other k-points moved its change by up to 0.05 eV in five hops in Si and Ge.", "barrier_eV": 0.64, "each_run_with_its_scf": ["78.9 minutes on 60 vCPUs, with 61 GiB", "44.9 minutes on 60 vCPUs, with 61 GiB"]}, {"method": "CCSD(T) embedded in RPA+", "program": "dft", "how": "The value in RPA+ on HSE06's orbitals, plus the change when coupled cluster with singles, doubles and perturbative triples replaces it for 48 electrons on and around 1 Be and 6 O, in the same cell and at the same k-point. It keeps about 8 to 11 virtual natural orbitals for each occupied one, with an MP2 correction for more. The rest of the crystal stays in RPA+.", "known_error": "It missed 5 measured barriers in oxides by 0.46 eV on average (at worst 1.13 too low). A larger region or more virtual orbitals moved it by up to 0.03 eV in five simple closed-shell hops.", "barrier_eV": 0.65, "each_run_with_its_scf_and_rpa": ["135.6 minutes on 60 vCPUs, with 61 GiB", "144.4 minutes on 60 vCPUs, with 61 GiB"]}], "warnings_in_those_runs": {"correlation_precision": "With these settings, the correlated method runs partly below double precision."}, "structures": {"about": "r²SCAN's places in the smaller cell, in Å, of the atoms near the change, at the minimum and then at the saddle, where like atoms are paired by nearness. The saddle needn't lie beside the minimum, so the arrows needn't show a single hop, and an atom's periodic image may be nearer to the guest than the place that is shown. A star marks CCSD(T)'s region.", "unit_cell_ang": [[5.114, 0.0, 0.0], [0.0, 5.182, 0.0], [-0.871, 0.0, 5.223]], "supercell_ang": [[-1.741, 0.0, 10.446], [9.357, 0.0, 5.223], [-0.871, 10.363, 5.223]], "atoms": ["Be* 0.00 0.00 0.00 → 0.26 -0.52 1.42", "O* 0.88 -0.19 2.91 → 0.83 -0.17 2.77", "O* 1.20 -1.00 0.27 → 1.20 -1.01 0.34", "O* -1.23 -0.44 1.09 → -1.28 -0.52 1.23", "O* 0.64 1.33 -0.52 → 0.74 1.49 -0.66", "O* -0.91 -0.64 -1.30 → -1.09 -0.72 -1.41", "O* 0.32 -2.83 1.90 → 0.32 -2.72 1.90", "Hf -0.45 -2.36 0.01 → -0.48 -2.29 -0.12", "Hf -0.85 0.93 2.71 → -1.00 1.06 2.77", "Hf 2.03 -1.72 2.21 → 2.19 -1.84 2.23", "Hf 2.61 0.46 -0.45 → 2.52 0.48 -0.46", "Hf -2.68 0.49 -0.43 → -2.64 0.48 -0.45", "Hf 0.02 0.88 -2.67 → 0.02 0.87 -2.58", "O 1.77 -0.15 -2.33 → 1.74 -0.23 -2.31", "O 0.29 2.42 1.95 → 0.28 2.40 1.94", "O -1.52 1.99 -1.62 → -1.56 1.99 -1.59", "O -2.03 1.94 1.01 → -2.05 1.92 1.04", "Hf -0.46 3.08 0.05 → -0.43 3.04 0.03", "O -1.93 -0.67 3.79 → -1.94 -0.62 3.83"]}, "run_times": ["r²SCAN single point, in the DFT code, 2 runs (97 atoms): 15 s each on 16 vCPUs (AMD EPYC).", "HSE06 single point, in the DFT code, 2 runs (97 atoms): 75 to 80 s each on 16 vCPUs (AMD EPYC).", "RPA+ single point on r²SCAN's orbitals, in the DFT code, 2 runs (97 atoms): 3,464 to 4,066 s each on 60 vCPUs (Intel Xeon).", "RPA+ single point on HSE06's orbitals, in the DFT code, 2 runs (97 atoms): 2,692 to 4,738 s each on 60 vCPUs (AMD EPYC, Intel Xeon).", "CCSD(T) within RPA+ single point on HSE06's orbitals, in the DFT code, 2 runs (97 atoms): 8,136 to 8,665 s each on 60 vCPUs (Intel Xeon)."]}